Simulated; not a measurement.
{"formula": "Ca8P5Se", "space_group": "I-4", "property": "optical response and colour of a metal", "method": {"name": "r²SCAN", "program": "dft", "known_error": "In our tests on 21 metals, its reflectance near 633 nm missed the measured one by 4 percentage points in the median, but by 19 to 28 in copper, TiN and AuAl₂, and in an earlier test by 38 in VN."}, "notes": ["The spectrum is that of independent particles, without local fields or spin–orbit coupling. The free electrons' damping isn't calculated, but taken as 0.1 eV. The transitions between bands are smeared by 0.1 eV, and their lifetimes, which would smooth peaks and dips, are left out.", "A reflectance is a flat surface's at normal incidence, and the colour is that of its mirror reflection in daylight. They and ε are means over polarisations. The film is free-standing and has that mean ε, and the sunlight is AM1.5G. The sphere is far smaller than the wavelength, and a value for a range is a mean over photon energy.", "The lowest plasmon is taken as the first energy at which ε₁ rises through zero with an ε₂ under 2, or under 5 if that zero is sharp. The strongest peak of energy loss can lie far higher. Over 8 eV ε₁ often grazes zero, so the plasmon can be many eV wide, and another zero could have counted. Its energy hasn't been tested against measurement."], "values": {"unscreened_plasma_energy_of_free_electrons_eV": 1.64, "polarisation_of_plasmon_and_onset": "none, as they are those of the mean ε", "lowest_plasmon_eV": 14.82, "interband_onset_eV": null, "reflectance_percent": {"450 nm": 35, "550 nm": 24, "633 nm": 20, "650 nm": 20}, "permittivity_at_633_nm": {"ε1": 7.0, "ε2": 0.14}, "interband_ε2": {"0.5 eV": 17, "0.75 eV": 5.3, "1 eV": 3.7, "1.25 eV": 1.0, "1.5 eV": 0.31, "2 eV": 0.11, "3 eV": 9.1, "5 eV": 8.2}, "colour_CIELAB": {"L*": 57, "a*": 0, "b*": -15, "C*": 15}, "sunlight_absorbed_by_an_opaque_piece_percent": 75, "daylight_through_a_10_nm_film_percent": 82, "width_of_hyperbolic_range_eV": 0.0, "absorption_of_a_small_sphere_in_water_um2_per_um3": {"400 to 700 nm": 2.7, "700 to 1350 nm": 5.2}, "mean_interband_ε2_from_800_to_2500_nm": 4.0}, "structure": {"cell": {"a": 8.742, "c": 8.737}, "sites": [["Ca", "8g", 0.0693, 0.1763, 0.3065], ["Ca", "8g", 0.0701, 0.3162, 0.9383], ["P", "2a", 0, 0, 0], ["P", "8g", 0.1279, 0.2504, 0.6223], ["Se", "2c", 0, 0.5, 0.25]], "relaxed_in": "r²SCAN", "starting_structure": "a calculated one from the Alexandria database"}, "ground_state": {"method": "r²SCAN", "program": "dft", "energy_above_hull_meV_per_atom": 32, "magnetic_order": "none"}, "notes_on_the_results": {"notes": ["The mean ε₁ first rises through zero at 1.03 eV, but with an ε₂ of 3.5 that is too damped to count as a plasmon. With such a loss a zero counts only if its width is under a fifth of its energy, and this one's width is more than that energy. The lowest zero that is sharp, or has little loss, is the plasmon at 14.82 eV.", "Up to 8 eV, the mean ε₂ of the transitions between bands has local peaks of 11 at 3.2 eV and 8.5 at 5.5 eV. It is already over 1 at 0.3 eV, the lowest energy that is looked at, so no onset is given. But it falls under 1 higher up. Counting only energies below 5 eV, it stays there longest from 1.26 eV, and that stretch ends at 2.57 eV. A clear window, in which it stays under 1 just above the plasmon, is looked for only where the plasmon lies under 5 eV.", "Between 0.5 and 5 eV, a small sphere of it in water absorbs with its most prominent peak at 1.04 eV, where its cross-section for each volume is 15 μm² per μm³ and ε is −0.40 + 4.0i for the polarisation that absorbs most. By 5 eV that cross-section has risen further, to 36. The sphere's plasmon needs ε₁ near −3.5 and a small ε₂.", "From 5.81 eV to 6.00 eV, ε₁ is negative for one polarisation and positive for another, and that is the widest of several such stretches. But to count as hyperbolic it has to be larger in size than ε₂ in both, and no such range is 0.05 eV wide. Within that stretch it comes nearest at 5.89 eV, where ε is −0.54 + 7.9i across c and 0.57 + 8.1i along c.", "The remaining notes are on the crystal's structure and ground state.", "The ground state's Fermi level lies about 0.4 eV below a gap of about 2.1 eV, with 1 hole between them for every 14 atoms."]}, "run_times": {"this_property": ["r²SCAN single point with independent-particle optics (14 atoms, 192 k-points, 194 bands, k·p interpolation between the k-points): 3.0 min on 4 vCPUs (AMD EPYC)."]}}